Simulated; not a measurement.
{"formula": "TmVO4", "space_group": "I4_1/a", "property": "electric field gradients and quadrupole couplings", "method": {"name": "r²SCAN", "program": "our DFT code", "known_error": "In our tests on 74 crystals, 83 quadrupole couplings of various elements lay typically 10% from the measured ones, and within 25% four times in five, though small ones can be far off."}, "notes": ["The gradients are for atoms at rest. Vzz is the tensor's principal value of largest size. A coupling is the size of eQVzz/h, for the isotope's tabulated quadrupole moment Q (Stone, IAEA, INDC(NDS)-0833, 2021).", "Any hyperfine field from the 4f moments of Tm is left out.", "The remaining notes are on the crystal's structure and ground state.", "Tm is calculated as trivalent, with its 4f electrons held in the core, so their moment and levels are left out. Its PAW file is pslibrary's, regenerated with an added f projector that was set by agreement with VASP.", "Tm's empty 4f level may really lie below the conduction band, and narrow the gap.", "The gap in r²SCAN is usually too narrow, unless a real 4f level lies inside it."], "caution": "The crystal's structure or ground state is in some doubt; see the notes after the results.", "structure": {"origin_choice": 2, "cell": {"a": 4.972, "c": 10.996}, "sites": [["Tm", "4a", 0, 0.25, 0.125], ["V", "4b", 0, 0.25, 0.625], ["O", "16f", 0.1494, 0.006, 0.2938]], "relaxed_in": "r²SCAN", "starting_structure": "a calculated one from the Open Quantum Materials Database"}, "values": {"sites": {"Tm": {"Vzz_1e21_V_per_m2": null}, "V": {"Vzz_1e21_V_per_m2": 5.48, "asymmetry": 0.0, "Vzz_axis": "along c", "isotope": "51V", "quadrupole_coupling_size_MHz": 6.89, "highest_NQR_line_MHz": 1.48}, "O": {"Vzz_1e21_V_per_m2": 3.16, "asymmetry": 0.55, "isotope": "17O", "quadrupole_coupling_size_MHz": 1.96, "highest_NQR_line_MHz": 0.557}}}, "ground_state": {"method": "r²SCAN", "program": "our DFT code", "energy_above_hull_meV_per_atom": 22, "magnetic_order_without_4f_moments": "none"}, "notes_on_the_results": {"notes": ["In 10²¹ V/m², Vzz comes out as −7.28 (asymmetry 0.00) at Tm. That isn't given as a value, since the 4f electrons are frozen as a round shell, which leaves out their own gradient.", "By Löwdin's projections, V's d orbitals hold 3.22 electrons, and dxy + dx²−y² − (dxz + dyz)/2 − dz² is +0.09, with z along the axis of Vzz. These counts move charge from anions to cations, so they compare only between sites with like neighbours, and to about 0.03 electron. A positive imbalance makes Vzz more positive, but uneven p orbitals, which aren't counted, often outweigh it.", "The remaining notes are on the crystal's structure and ground state.", "The crystal lies 22 meV per atom above another structure of this formula, one from the Materials Project in space group I4_1/amd."]}, "run_times": {"this_property": ["Our DFT code, r²SCAN single point with electric field gradients (12 atoms, 288 k-points): 8 s on 4 vCPUs (AMD EPYC).", "Our DFT code, r²SCAN single point (12 atoms, 288 k-points): 15 s on 4 vCPUs (AMD EPYC).", "Together these used 92 vCPU-seconds."]}}